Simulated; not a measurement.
{"formula": "KAgCO3", "space_group": "Ibca", "property": "electronic permittivity and Born charges", "method": {"name": "HSE06 perturbation theory, with the ions held, on the structure from r²SCAN", "program": "dft", "known_error": "In our tests of HSE06 on 19 crystals without moments, the electronic permittivity was typically 2% from the measured one, and at worst 35% too low."}, "notes": ["The indices and the reflectance, at normal incidence, hold well below the gap and above the vibrations, and the polarisability is by Clausius and Mossotti's relation. A single permittivity is a mean over directions, and the single index and the reflectance follow from the mean electronic permittivity. The principal indices are listed lowest first, and the birefringence is their spread.", "Tensors have x along a and y in the plane of a and b, and a Born tensor is that of the atom at its site's listed position, with a row for each direction of the field. An element's sites are numbered in the structure's order.", "The structure's stability wasn't tested in HSE06.", "The remaining notes are on the crystal's structure and ground state.", "r²SCAN puts Cu's and Ag's filled d levels too high, so such a compound's gap is typically 0.8 to 1.5 eV too narrow, and can close."], "structure": {"cell": {"a": 5.686, "b": 5.882, "c": 20.579}, "sites": [["K", "8e", 0, 0.25, 0.1807], ["Ag", "8d", 0.25, 0.1351, 0], ["C", "8e", 0, 0.25, 0.3727], ["O", "8e", 0, 0.25, 0.3108], ["O", "16f", 0.1431, 0.115, 0.9028]], "relaxed_in": "r²SCAN", "starting_structure": "a measured one from the Crystallography Open Database"}, "values": {"electronic_permittivity": 3.05, "refractive_index": 1.75, "principal_refractive_indices": [1.736, 1.739, 1.762], "birefringence": 0.026, "reflectance_below_the_gap": 0.074, "electronic_polarisability_Å3_per_formula_unit": 8.33, "electronic_permittivity_tensor": [[3.02, 0, 0], [0, 3.1, 0], [0, 0, 3.01]], "born_charges_e": [{"site": "K", "mean": 1.27, "tensor": [[1.2, -0.03, 0], [0.02, 1.17, 0], [0, 0, 1.43]]}, {"site": "Ag", "mean": 1.01, "tensor": [[0.9, 0, 0.21], [0, 0.91, 0], [0.24, 0, 1.23]]}, {"site": "C", "mean": 2.21, "tensor": [[1.92, 1.44, 0], [1.23, 1.67, 0], [0, 0, 3.03]]}, {"site": "O1", "mean": -1.57, "tensor": [[-1.0, -0.19, 0], [-0.17, -0.93, 0], [0, 0, -2.78]]}, {"site": "O2", "mean": -1.46, "tensor": [[-1.51, 0.65, -0.34], [0.56, -1.41, 0.27], [-0.57, 0.49, -1.46]]}]}, "ground_state": {"method": "r²SCAN", "program": "dft", "energy_above_hull_meV_per_atom": 0, "magnetic_order": "none"}, "run_times": {"this_property": ["HSE06 single point (24 atoms, 15 k-points): 10 s on 16 vCPUs (AMD EPYC).", "HSE06 DFPT permittivity and Born charges with their ground state (24 atoms, 15 k-points, further k-points of its own for the field's response): 79 s on 16 vCPUs (AMD EPYC).", "Together these used 24 vCPU-minutes."]}}